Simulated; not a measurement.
{"formula": "Cs2AgHoCl6", "space_group": "Fm-3m", "property": "band gap", "method": {"name": "HSE06, without phonons or spin–orbit coupling", "program": "our DFT code"}, "notes": ["Real 4f levels can lie within the gap, and absorb light below it.", "The remaining notes are on the crystal's structure and ground state.", "Ho is calculated as trivalent, with its 4f electrons held in the core, so their moment and levels are left out. Its PAW file is pslibrary's, regenerated with an added f projector that was set by agreement with VASP."], "values": {"band_gap_eV": 5.33, "gap_type": "indirect", "valence_top_at": "L", "conduction_bottom_at": "Γ", "least_direct_gap_eV": 5.86, "least_direct_gap_at": "L"}, "structure": {"cell": {"a": 10.596}, "sites": [["Cs", "8c", 0.25, 0.25, 0.25], ["Ag", "4a", 0, 0, 0], ["Ho", "4b", 0.5, 0.5, 0.5], ["Cl", "24e", 0.2545, 0, 0]], "relaxed_in": "r²SCAN+rVV10", "starting_structure": "a guess, made by putting other elements into another crystal's structure, and relaxing or resizing it with learned potentials"}, "ground_state": {"method": "r²SCAN+rVV10", "program": "our DFT code", "energy_above_hull_meV_per_atom": 0, "band_gap_eV": 4.36, "magnetic_order_without_4f_moments": "none"}, "repeats": [{"of": "relaxation and ground state", "report": ["VASP relaxed Cs₂AgHoCl₆ again in r²SCAN+rVV10, from our DFT code's structure but with its own starting spins, with VASP's own PAW files and energies of the elements. Our DFT code's values are in brackets.", "It has space group Fm-3m, with a = 10.601 Å (10.596 Å).", "Formation energy: −2.230 eV per atom (−2.239).", "Volume: 29.78 Å³ per atom (29.74).", "Gap in HSE06: 5.33 eV (5.33).", "Gap in r²SCAN+rVV10: 4.36 eV (4.36).", "For the gap, VASP ran HSE06 on a coarse k-mesh. Its gap is corrected by the change in our DFT code's from that mesh to the ground state's, which is under 0.01 eV.", "VASP holds the 4f electrons of Ho in the core too. The f projector that our DFT code uses there was set by agreement with VASP, so this repeat isn't wholly independent."], "run_times": {"this_calculation": ["The learned potential PET-OMat, finite-difference Hessian to precondition DFT's relaxation (10 atoms): 12 s on 4 vCPUs (AMD EPYC).", "Our DFT code, HSE06 single point with band energies (10 atoms, 2×2×2 k-mesh, bands at 2 k-points): 20 s on 16 vCPUs (Intel Xeon)."]}}], "notes_on_the_results": {"on_the_method": {"known_error": "In our tests on ten ionic halides to which it gave 4 to 6 eV, HSE06 was 1.1 to 2.6 eV narrower than the measured band gap."}}, "run_times": {"this_property": ["Our DFT code, HSE06 single point with band energies (10 atoms, 16 k-points, bands at 2 k-points): 30 s on 16 vCPUs (Intel Xeon)."]}}